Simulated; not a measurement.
{"formula": "TaVNi14", "space_group": "P4/mmm", "property": "orbital make-up of the electronic states", "method": {"name": "r²SCAN, with Löwdin's projections of the states", "program": "our DFT code", "known_error": "In our tests on 61 crystals, our DFT code and VASP agreed within 0.05 eV on a centre and 1 point on a share nine times in ten, but another choice of orbitals often changes a share by 10 to 60% of itself, and typically moves a centre by 0.1 eV, or by 0.3 for an early metal's d and 0.7 for a metal's p."}, "notes": ["Our DFT code projects the states on free atoms' orbitals, made orthogonal by Löwdin's method, and our own script averages over energy, so counts and shares are approximate.", "A shell's centre is the mean energy of the middle 80% of its filled states, over all its element's atoms, and its marks are the means around their 10% and 90% points. Its count includes its share of the bonds, so a formally empty shell has one too.", "Energies are from the Fermi level, and states are counted down to −12 eV, or −17 for Ta 5d and V 3d. A shell may have gaps between its marks, so its centre is a mean and needn't be a level. Weight in a distant band can pull a mark far out, and the centre too.", "Densities of states are of both spins, and are converged to about 5%, except beside narrow peaks and in dips. Those at the Fermi level are averaged over about 0.1 eV, so beside a steep edge they take in its tail.", "The rest of the states lies in shells that aren't named, such as most elements' outer s, or in no orbital, as between the atoms. Most metals' empty p shells aren't projected on, so their neighbours' counts and shares take in part of that weight.", "These states are calculated without spin–orbit coupling, which would split Ta 5d.", "The remaining notes are on the crystal's structure and ground state.", "r²SCAN can give a metal moments that are too large, or that the real one lacks, and can choose the wrong order."], "structure": {"cell": {"a": 5.013, "c": 7.009}, "sites": [["Ta", "1a", 0, 0, 0], ["V", "1c", 0.5, 0.5, 0], ["Ni", "1b", 0, 0, 0.5], ["Ni", "1d", 0.5, 0.5, 0.5], ["Ni", "2e", 0, 0.5, 0.5], ["Ni", "2f", 0, 0.5, 0], ["Ni", "8r", 0.2536, 0.2536, 0.2542]], "relaxed_in": "r²SCAN", "starting_structure": "a calculated one from the Alexandria database"}, "values": {"filled_shells": {"Ta 5d": {"electrons_per_atom": 4.2, "centre_eV": -3.75, "lower_mark_eV": -5.4, "upper_mark_eV": -1.3}, "V 3d": {"electrons_per_atom": 3.9, "centre_eV": -2.73, "lower_mark_eV": -4.8, "upper_mark_eV": -0.6}, "Ni 3d": {"electrons_per_atom": 8.8, "centre_eV": -2.27, "lower_mark_eV": -4.2, "upper_mark_eV": -0.7}}, "states_at_the_fermi_level_per_eV_per_atom": 0.84, "mean_states_per_eV_per_atom_in_ranges_from_the_fermi_level": {"−1.5 to 0 eV": 1.68, "−0.3 to 0 eV": 0.9, "0 to 0.3 eV": 0.85, "0 to 1.5 eV": 0.81}, "shares_at_the_fermi_level_percent": {"Ni 3d": 88, "V 3d": 5, "Ta 5d": 2, "the rest": 5}, "states_at_the_fermi_level_per_eV_per_atom_of_its_element": {"Ta 5d": 0.2, "V 3d": 0.7, "Ni 3d": 0.85}}, "ground_state": {"method": "r²SCAN", "program": "our DFT code", "energy_above_hull_meV_per_atom": 31, "magnetic_order": "ferrimagnetic"}, "notes_on_the_results": {"notes": ["Within 1.5 eV of the Fermi level the density of states, per eV and atom and averaged over about 0.1 eV, is highest (2.52) at the lower end of that range. Within 1.5 eV of the Fermi level it is lowest (0.54) at the upper end of that range."]}, "run_times": {"this_property": ["Our DFT code, r²SCAN single point with density of states, with its SCF unconverged (16 atoms, 245 k-points, 1,690-point k-mesh for the density of states, spin-polarised): 99 s on 16 vCPUs (AMD EPYC).", "Our DFT code, r²SCAN single point with density of states (16 atoms, 245 k-points, 1,690-point k-mesh for the density of states, spin-polarised): 3.4 min on 16 vCPUs (AMD EPYC).", "Together these used 81 vCPU-minutes."]}}